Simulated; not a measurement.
{"subject": "A step of wet etching: the Si–Si bond of Si(OH)₃–SiH₂SiH₃, attacked in water by HO₂⁻, as an oxidant, with 3 further water molecules", "context": "The cluster is a free molecule that stands for one site of silicon, with no lattice to hold it. The etchant is met in the SC-1 clean. Clusters and etchants are crossed systematically, so this needn't be a workable etch, and one step's rate isn't a film's etch rate.", "cluster_smiles": "O[Si:1](O)(O)[SiH2:2][SiH3]", "etchant_smiles": "[O-:3][OH:4]", "numbered_atoms": "1 is the centre, 2 leaves it, and 3 or an atom like it attacks, and parts from 4. Protons on N, O, S and halogens are free to move, so the names are of the starting forms.", "total_charge": -1, "method": {"search": "A learned potential (OrbMol-v2), with a correction for the solvent that we fitted to DFT, searched at random for the complexes, intermediates and saddles, with protons passing directly or by way of the other molecules. It kept only paths on which the named etchant breaks the named bond, though a water may bind the centre too, and which leave the cluster's other bonds whole. So an attack by another of the molecules, on another bond or on a capping group may be faster. Most of that search ran on a quicker network that we taught to copy the potential, which then refined the lowest. All structures are closed shells, so no path by way of radicals, or of the solid's own electrons and holes, was searched.", "structures_and_vibrations": "B3LYP-D4 in PySCF, in a C-PCM continuum of water with SMD's radii (but at least 2 Å for metals), then converged the lowest candidates, followed each saddle downhill to both its ends by relaxations in short steps, and gave the vibrations, by differences of its forces. Its basis is def2-SVP on H to F, and def2-TZVP on heavier atoms without the main groups' f functions, with diffuse functions on N, chalcogens and halogens. Every structure, vibration and energy here is from DFT or beyond. ", "energies": "Final energies are single points by PySCF, in the def2-TZVPD basis with density fitting, in SMD's continuum of water at 25 °C, with SMD18's radii for Br and I and at least 2 Å for each metal. Elements past Kr have def2's scalar-relativistic core potentials, and there is no other relativity, no spin–orbit coupling and no counterpoise correction. The second continuum is C-PCM, with 1.2 times the van der Waals radii (1.32 Å for H, and at least 2.4 Å for metals) and no surface tensions. The values in a vacuum are on the same structures. There most ions with two or more negative charges don't bind their last electrons, which only the basis holds in. CCSD(T) is a composite estimate of its basis limit in a vacuum, with ωB97M-V's solvation energy added: Hartree–Fock in quadruple zeta, MP2's correlation extrapolated from triple and quadruple zeta (both by PySCF), and Psi4's DLPNO-CCSD(T) less its local MP2 in triple zeta, with its normal cut-offs, but for a tight one on pairs and looser ones on triples. The bases are jun-cc-pV(n+d)Z for H, B to F and Al to Cl, cc-pwCVnZ for the d block, and aug-cc-pwCVnZ less its highest diffuse shell for the heavier p block, with core potentials from Cu on. The d block's outer cores and the heavier p block's d shells are correlated, and other cores are frozen. On 14 small reactions of ours, the local approximation was 0.014 eV (0.6% of their mean size) from canonical CCSD(T) on average, and at most 0.04 eV (3%), and bound every complex a little too weakly.", "charges_and_bond_orders": "Charges, Wiberg's bond orders (both in intrinsic atomic orbitals) and frontier levels are ωB97M-V's in SMD. Atoms are numbered by their lines in that point's own structure, and angles are in degrees.", "free_energies": "A free energy adds to each method's energy the zero-point and thermal terms of a rigid rotor and harmonic oscillator, with Grimme's free-rotor entropy for soft modes, at 1 mol/L. Each state is the lowest arrangement that was found for it, with no symmetry number or entropy of conformers, so values are for one bond. Changes of conformer and of hydrogen bonds, the moves of protons away from an intermediate's centre or within the reactants' and products' complexes, and a metal's uptake of water are all taken to be fast.", "barriers_and_rates": "The barrier is the largest rise in free energy along the path, from the separate reactants, their complex, or any intermediate that is reached before that rise's top. B3LYP-D4, with estimated thermal terms, judges which minima off the path are so reached. But where such a minimum seemed deep enough to raise the barrier, and its way in lay within about 30 kJ/mol of that top, ωB97M-V at 25 °C settles it for all methods. Every method's barrier is along the path that is lowest by ωB97M-V, which needn't be its own lowest. Rates are Eyring's, with no tunnelling or recrossing. The continuum is that of pure water at 25 °C at every temperature, which is a rough stand-in for a hot or concentrated bath, and its own entropy is counted in the energy. Bringing molecules together costs a gas's entropy here, so a barrier from the separate reactants probably grows too fast with temperature, by roughly 15 kJ/mol in 100 K, and these rates give no reliable activation energy."}, "known_errors": "These calculations missed their check against measurements, in every method. On 31 measured rates of molecules in water, ωB97M-V's barriers are 13 kJ/mol (17%) off on average, which is over a hundredfold in rate. It orders 49 of 53 clearly different pairs of molecules' rates rightly, but its differences are about as far off as the measured ones are large. Against 19 etch rates of Si, Ge and their compounds, each taken as one site's barrier, it's 27 kJ/mol (30%) off, and orders only 16 of 21 clear pairs rightly, so it doesn't predict selectivities. Its 22 activation energies are 30 kJ/mol (51%) too low on average. No molecule tested an oxidation, fluoride's attack on Si, or any bond of Si or Ge but Si–O, and nothing tested HfO₂, ZrO₂, a low-k film or any III–V compound but AlN. For Si–Si and Si–H bonds, ωB97M-V's barriers are 4 kJ/mol (5%) off on average against five etch rates of silicon, in baths with no oxidant. In our oxidations by peroxides, ωB97M-V is on average 14 kJ/mol (about 12% of the barrier) above CCSD(T) at 100 highest saddles whose O–O is over 1.7 Å, by up to 49, but on average level with it at 292 shorter ones. So a barrier with a long O–O is probably too high, and its choice between two mechanisms with unlike O–O lengths is unreliable. The products' complex is the lowest oxidised form that was found, which may lie further steps beyond the last saddle. In our own tests, three new searches in place of the one, with an earlier and less thorough way of following them up, moved 102 barriers by 4 kJ/mol (6%) on average, 13 of them by over 10, and by at most 26. Converging and vibrating the structures again in a triple-zeta basis on every atom moved 21 smaller cases' barriers by 1.2 kJ/mol (1.4%) on average, and by at most 4. The forces leave out the grid's response. Adding it, on a finer grid, moved 34 structures' free energies by 0.3 kJ/mol on average (0.4% of a typical barrier), and by at most 3.", "separate_reactants": {"about": "The zero of every level is the cluster alone at 1 mol/L, and the etchant together with its waters at 1 mol/L, each in the continuum. The etchant's waters are arranged as in a further search, for forms with fewer hydrogen bonds, whose softer vibrations lower the free energy. ", "cluster": {"centre": "Si2", "centre's_charge": 1.58, "centre's_neighbours": [{"atoms": "Si2–Si5", "group": "SiH₂(Si), which leaves", "length_ang": 2.338, "bond_order": 0.89, "charge": 0.1}, {"atoms": "Si2–O1", "group": "OH", "length_ang": 1.652, "bond_order": 0.74, "charge": -0.91, "hydrogen_bonds_accepted": 0, "angle_from_the_leaving_atom": 114}, {"atoms": "Si2–O3", "group": "OH", "length_ang": 1.648, "bond_order": 0.73, "charge": -0.92, "hydrogen_bonds_accepted": 0, "angle_from_the_leaving_atom": 113}, {"atoms": "Si2–O4", "group": "OH", "length_ang": 1.645, "bond_order": 0.76, "charge": -0.91, "hydrogen_bonds_accepted": 0, "angle_from_the_leaving_atom": 106}], "highest_filled_eV": -9.724, "lowest_empty_eV": 0.733}, "etchant_with_its_waters": {"molecules": "HO₂⁻ + 3 H₂O", "highest_filled_eV": -8.871, "imaginary_modes_counted_as_real_per_cm": ["54i"]}}, "mechanism": "oxidation in several steps", "lowest_path_found": [{"point": "the reactants' complex", "molecules": "Si₃H₇O₃⁻ + H₂O₂ + 3 H₂O", "free_energy_at_25_C_kJ_per_mol": {"ωB97M-V": -4.7, "PBE0-D3(BJ)": -9.9, "r²SCAN-D4": -13.1, "LC-ωPBE-D3(BJ)": -1.8, "ωB97M-V in C-PCM": -10.0}, "energy_without_thermal_terms_by_ωB97M-V_kJ_per_mol": -83.3, "centre": "Si2", "centre's_charge": 1.55, "centre's_neighbours": [{"atoms": "Si2–Si5", "group": "SiH₂(Si), which leaves", "length_ang": 2.352, "bond_order": 0.85, "charge": 0.05}, {"atoms": "Si2–O1", "group": "OH", "length_ang": 1.66, "bond_order": 0.73, "charge": -0.94, "hydrogen_bonds_accepted": 0, "angle_from_the_leaving_atom": 111}, {"atoms": "Si2–O3", "group": "OH", "length_ang": 1.669, "bond_order": 0.7, "charge": -0.92, "hydrogen_bonds_accepted": 0, "angle_from_the_leaving_atom": 108}, {"atoms": "Si2–O4", "group": "O", "length_ang": 1.602, "bond_order": 0.9, "charge": -1.04, "hydrogen_bonds_accepted": 3, "angle_from_the_leaving_atom": 110}]}, {"point": "saddle 1", "what": "Between the two ends of its descents, Si2–O7 forms.", "unstable_mode_per_cm": "129i", "that_mode_mostly_changes": ["Si2–O7"], "free_energy_at_25_C_kJ_per_mol": {"ωB97M-V": 24.2, "PBE0-D3(BJ)": 32.6, "r²SCAN-D4": 21.9, "LC-ωPBE-D3(BJ)": 35.8, "ωB97M-V in C-PCM": 19.5}, "energy_without_thermal_terms_by_ωB97M-V_kJ_per_mol": -57.0, "centre": "Si2", "centre's_charge": 1.53, "centre's_neighbours": [{"atoms": "Si2–Si5", "group": "SiH₂(Si), which leaves", "length_ang": 2.335, "bond_order": 0.87, "charge": 0.11}, {"atoms": "Si2–O1", "group": "OH", "length_ang": 1.69, "bond_order": 0.67, "charge": -0.94, "hydrogen_bonds_accepted": 0, "angle_from_the_leaving_atom": 98}, {"atoms": "Si2–O3", "group": "OH", "length_ang": 1.659, "bond_order": 0.74, "charge": -0.93, "hydrogen_bonds_accepted": 0, "angle_from_the_leaving_atom": 120}, {"atoms": "Si2–O4", "group": "OH", "length_ang": 1.664, "bond_order": 0.72, "charge": -0.94, "hydrogen_bonds_accepted": 0, "angle_from_the_leaving_atom": 119}, {"atoms": "Si2–O7", "group": "O(O)", "length_ang": 2.379, "bond_order": 0.2, "charge": -0.55, "hydrogen_bonds_accepted": 2, "angle_from_the_leaving_atom": 75}]}, {"point": "intermediate 1", "what": "an adduct", "molecules": "Si₃H₉O₅⁻ + 3 H₂O", "free_energy_at_25_C_kJ_per_mol": {"ωB97M-V": 10.3, "PBE0-D3(BJ)": 14.7, "r²SCAN-D4": 6.1, "LC-ωPBE-D3(BJ)": 22.0, "ωB97M-V in C-PCM": 3.2}, "energy_without_thermal_terms_by_ωB97M-V_kJ_per_mol": -77.4, "centre": "Si2", "centre's_charge": 1.54, "centre's_neighbours": [{"atoms": "Si2–Si5", "group": "SiH₂(Si), which leaves", "length_ang": 2.38, "bond_order": 0.81, "charge": 0.09}, {"atoms": "Si2–O1", "group": "OH", "length_ang": 1.745, "bond_order": 0.59, "charge": -0.96, "hydrogen_bonds_accepted": 0, "angle_from_the_leaving_atom": 87}, {"atoms": "Si2–O3", "group": "OH", "length_ang": 1.708, "bond_order": 0.64, "charge": -0.89, "hydrogen_bonds_accepted": 1, "angle_from_the_leaving_atom": 116}, {"atoms": "Si2–O4", "group": "OH", "length_ang": 1.688, "bond_order": 0.7, "charge": -0.93, "hydrogen_bonds_accepted": 0, "angle_from_the_leaving_atom": 130}, {"atoms": "Si2–O7", "group": "O(O)", "length_ang": 1.842, "bond_order": 0.49, "charge": -0.55, "hydrogen_bonds_accepted": 1, "angle_from_the_leaving_atom": 83}]}, {"point": "saddle 2", "what": "Between the two ends of its descents, Si5–O7 forms, Si2–Si5 breaks, O7–O8 breaks and H12 moves from O1 to O8.", "unstable_mode_per_cm": "432i", "that_mode_mostly_changes": ["O7–O8", "Si5–O7"], "free_energy_at_25_C_kJ_per_mol": {"ωB97M-V": 34.5, "PBE0-D3(BJ)": 31.0, "r²SCAN-D4": 1.2, "LC-ωPBE-D3(BJ)": 62.4, "ωB97M-V in C-PCM": 25.4}, "energy_without_thermal_terms_by_ωB97M-V_kJ_per_mol": -44.5, "centre": "Si2", "centre's_charge": 1.62, "centre's_neighbours": [{"atoms": "Si2–Si5", "group": "SiH₂(Si), which leaves", "length_ang": 2.461, "bond_order": 0.64, "charge": 0.13}, {"atoms": "Si2–O1", "group": "OH", "length_ang": 1.701, "bond_order": 0.66, "charge": -0.89, "hydrogen_bonds_accepted": 1, "angle_from_the_leaving_atom": 139}, {"atoms": "Si2–O3", "group": "OH", "length_ang": 1.707, "bond_order": 0.63, "charge": -0.94, "hydrogen_bonds_accepted": 0, "angle_from_the_leaving_atom": 87}, {"atoms": "Si2–O4", "group": "OH", "length_ang": 1.685, "bond_order": 0.66, "charge": -0.9, "hydrogen_bonds_accepted": 1, "angle_from_the_leaving_atom": 111}, {"atoms": "Si2–O7", "group": "O(O)", "length_ang": 1.738, "bond_order": 0.6, "charge": -0.58, "hydrogen_bonds_accepted": 0, "angle_from_the_leaving_atom": 71}], "other_changing_bonds": [{"atoms": "Si5–O7", "length_ang": 2.515, "bond_order": 0.18}, {"atoms": "O7–O8", "length_ang": 1.641, "bond_order": 0.78}]}, {"point": "the products' complex", "molecules": "Si₃H₇O₄⁻ + 4 H₂O", "free_energy_at_25_C_kJ_per_mol": {"ωB97M-V": -534.3, "PBE0-D3(BJ)": -513.8, "r²SCAN-D4": -529.6, "LC-ωPBE-D3(BJ)": -521.0, "ωB97M-V in C-PCM": -541.6}, "energy_without_thermal_terms_by_ωB97M-V_kJ_per_mol": -620.0, "centre": "Si2", "centre's_charge": 1.87, "centre's_neighbours": [{"atoms": "Si2–Si5", "group": "SiH₂(O)(Si), which leaves", "length_ang": 3.095, "bond_order": 0, "charge": 0.87}, {"atoms": "Si2–O1", "group": "OH", "length_ang": 1.653, "bond_order": 0.72, "charge": -0.95, "hydrogen_bonds_accepted": 0}, {"atoms": "Si2–O3", "group": "O", "length_ang": 1.59, "bond_order": 0.94, "charge": -1.08, "hydrogen_bonds_accepted": 2}, {"atoms": "Si2–O4", "group": "OH", "length_ang": 1.647, "bond_order": 0.74, "charge": -0.95, "hydrogen_bonds_accepted": 0}, {"atoms": "Si2–O7", "group": "O(Si)", "length_ang": 1.667, "bond_order": 0.65, "charge": -1.02, "hydrogen_bonds_accepted": 0}]}], "barrier": {"at_25_C_kJ_per_mol": {"ωB97M-V": 39.2, "PBE0-D3(BJ)": 42.5, "r²SCAN-D4": 35.1, "LC-ωPBE-D3(BJ)": 64.2, "ωB97M-V in C-PCM": 35.4}, "range_over_the_methods_kJ_per_mol": 29.1, "that_range_as_percent_of_ωB97M-V's_barrier": 74, "by_ωB97M-V_it_runs": "from the reactants' complex to saddle 2", "its_parts_by_ωB97M-V_kJ_per_mol": {"energy_in_a_vacuum": 25.4, "the_continuum": 13.5, "zero_point_energy": -2.2, "thermal_enthalpy": -1.8, "minus_T_times_entropy": 4.3}, "the_same_rise_by_the_structures'_B3LYP-D4_kJ_per_mol": 43.1}, "rates": [{"celsius": 25, "barrier_by_ωB97M-V_kJ_per_mol": 39.2, "log10_of_the_rate_per_second_with_1_mol_per_L_of_etchant": {"ωB97M-V": 5.9, "PBE0-D3(BJ)": 5.3, "r²SCAN-D4": 6.7, "LC-ωPBE-D3(BJ)": 1.5, "ωB97M-V in C-PCM": 6.6}, "log10_of_the_dilute_rate_constant_from_the_separate_reactants_by_ωB97M-V_L_per_mol_s": 6.8}, {"celsius": 80, "barrier_by_ωB97M-V_kJ_per_mol": 46.4, "log10_of_the_rate_per_second_with_1_mol_per_L_of_etchant": {"ωB97M-V": 6.0, "PBE0-D3(BJ)": 6.3, "r²SCAN-D4": 7.6, "LC-ωPBE-D3(BJ)": 1.9, "ωB97M-V in C-PCM": 7.3}}], "ways_into_side_wells": [{"from": "the reactants' complex", "to": "an adduct", "point": "saddle 3", "what": "Between the two ends of its descents, Si2–O10 forms and H24 moves from O10 to O7.", "unstable_mode_per_cm": "598i", "that_mode_mostly_changes": ["O7–H24", "O10–H24"], "free_energy_at_25_C_kJ_per_mol": {"ωB97M-V": 50.8, "PBE0-D3(BJ)": 50.5, "r²SCAN-D4": 41.9, "LC-ωPBE-D3(BJ)": 56.0, "ωB97M-V in C-PCM": 50.2}, "energy_without_thermal_terms_by_ωB97M-V_kJ_per_mol": -24.5, "centre": "Si2", "centre's_charge": 1.54, "centre's_neighbours": [{"atoms": "Si2–Si5", "group": "SiH₂(Si), which leaves", "length_ang": 2.344, "bond_order": 0.87, "charge": 0.09}, {"atoms": "Si2–O1", "group": "OH", "length_ang": 1.66, "bond_order": 0.72, "charge": -0.9, "hydrogen_bonds_accepted": 1, "angle_from_the_leaving_atom": 120}, {"atoms": "Si2–O3", "group": "OH", "length_ang": 1.672, "bond_order": 0.71, "charge": -0.92, "hydrogen_bonds_accepted": 0, "angle_from_the_leaving_atom": 117}, {"atoms": "Si2–O4", "group": "OH", "length_ang": 1.708, "bond_order": 0.63, "charge": -0.95, "hydrogen_bonds_accepted": 0, "angle_from_the_leaving_atom": 101}, {"atoms": "Si2–O10", "group": "OH₂", "length_ang": 2.218, "bond_order": 0.25, "charge": -0.83, "hydrogen_bonds_accepted": 0, "angle_from_the_leaving_atom": 81}], "other_changing_bonds": [{"atoms": "O7–H24", "length_ang": 1.237, "bond_order": 0.4}, {"atoms": "O10–H24", "length_ang": 1.183, "bond_order": 0.46}]}, {"from": "an adduct", "to": "an intermediate with the bond broken and a new group on the centre", "point": "saddle 4", "what": "Between the two ends of its descents, Si2–Si5 breaks.", "unstable_mode_per_cm": "62i", "that_mode_mostly_changes": ["Si2–Si5"], "free_energy_at_25_C_kJ_per_mol": {"ωB97M-V": 28.7, "PBE0-D3(BJ)": 31.1, "r²SCAN-D4": 29.4, "LC-ωPBE-D3(BJ)": 45.8, "ωB97M-V in C-PCM": 20.1}, "energy_without_thermal_terms_by_ωB97M-V_kJ_per_mol": -51.9, "centre": "Si2", "centre's_charge": 1.74, "centre's_neighbours": [{"atoms": "Si2–Si5", "group": "SiH₂(Si), which leaves", "length_ang": 2.841, "bond_order": 0.47, "charge": -0.21}, {"atoms": "Si2–O1", "group": "OH", "length_ang": 1.699, "bond_order": 0.62, "charge": -0.91, "hydrogen_bonds_accepted": 1, "angle_from_the_leaving_atom": 179}, {"atoms": "Si2–O3", "group": "OH", "length_ang": 1.667, "bond_order": 0.72, "charge": -0.9, "hydrogen_bonds_accepted": 0, "angle_from_the_leaving_atom": 88}, {"atoms": "Si2–O4", "group": "OH", "length_ang": 1.686, "bond_order": 0.68, "charge": -0.88, "hydrogen_bonds_accepted": 1, "angle_from_the_leaving_atom": 85}, {"atoms": "Si2–O11", "group": "OH", "length_ang": 1.689, "bond_order": 0.67, "charge": -0.87, "hydrogen_bonds_accepted": 1, "angle_from_the_leaving_atom": 85}]}], "net_reaction": {"about": "That bond's reaction with the neutral reagent, between separate molecules in the continuum with no explicit water, each at 1 mol/L but for water, which is pure. The path's own products may differ from these, as by taking up water. Against eight measured equilibria, ωB97M-V's net reactions are 28 kJ/mol (109%) too favourable for the four in which HF replaces a borate's OH, and 6 (47%) off on average for the rest.", "smiles": "OO + O[Si](O)(O)[SiH2][SiH3] >> O + O[Si](O)(O)O[SiH2][SiH3]", "free_energy_at_25_C_kJ_per_mol": {"ωB97M-V": -533.9, "PBE0-D3(BJ)": -508.2, "r²SCAN-D4": -523.3, "LC-ωPBE-D3(BJ)": -523.1, "CCSD(T)": -544.0, "ωB97M-V in C-PCM": -536.1}, "energy_without_thermal_terms_by_ωB97M-V_kJ_per_mol": -552.6}, "starts_in_the_search": 8491, "series": ["Si(OH)₃ bound to a larger piece of Si or SiGe, in which what changes is the group that leaves", "Si(OH)₃–SiH₂SiH₃ with each etchant"], "structures_ang": {"the separate cluster": ["O 2.180 -1.442 1.028", "Si 0.736 -1.077 0.314", "O 0.755 -1.881 -1.124", "O -0.550 -1.657 1.159", "Si 0.355 1.218 0.075", "Si -1.816 1.580 -0.737", "H 2.415 -1.001 1.859", "H 1.518 -1.772 -1.714", "H -0.587 -2.600 1.388", "H 0.531 1.905 1.384", "H 1.355 1.771 -0.880", "H -2.069 3.025 -0.982", "H -2.816 1.085 0.245", "H -2.006 0.845 -2.016"], "the reactants' complex": ["O -1.966 1.771 0.737", "Si -1.119 0.372 1.020", "O -1.997 -0.311 2.265", "O -1.023 -0.536 -0.296", "Si 1.039 0.843 1.829", "Si 2.165 -1.169 2.268", "O -2.082 1.868 -2.039", "O -2.308 0.469 -2.324", "O 0.454 2.026 -2.863", "O -0.632 -3.169 0.013", "O 1.198 -0.325 -1.737", "H -2.050 1.980 -0.223", "H -1.648 -1.131 2.647", "H -1.144 2.010 -2.365", "H 1.832 1.617 0.832", "H 1.016 1.645 3.088", "H 3.549 -0.957 2.774", "H 2.252 -2.000 1.037", "H 1.424 -1.955 3.292", "H -1.840 0.012 -1.543", "H 0.803 1.176 -2.480", "H 0.954 2.728 -2.421", "H -0.776 -2.189 -0.100", "H 0.324 -3.259 0.138", "H 0.371 -0.454 -1.185", "H 1.205 -1.064 -2.364"], "saddle 1": ["O -2.215 0.458 2.497", "Si -1.346 0.248 1.063", "O -1.981 1.471 0.139", "O -1.884 -1.259 0.605", "Si 0.795 0.443 1.972", "Si 1.540 -1.705 2.553", "O 0.132 -0.151 -0.758", "O -0.563 -0.982 -1.743", "O 0.960 1.952 -2.107", "O 2.572 -1.199 -1.052", "O -1.643 1.426 -2.655", "H -3.179 0.373 2.426", "H -1.823 1.459 -0.829", "H -1.566 -1.493 -0.293", "H 0.798 1.251 3.228", "H 1.777 1.082 1.057", "H 1.392 -2.659 1.422", "H 2.968 -1.723 2.977", "H 0.730 -2.227 3.689", "H -1.079 -0.314 -2.248", "H 1.644 1.658 -2.726", "H 0.718 1.133 -1.569", "H 1.658 -0.825 -0.896", "H 2.524 -2.109 -0.726", "H -0.738 1.816 -2.712", "H -2.192 1.880 -3.310"], "intermediate 1": ["O -2.708 -1.413 -0.682", "Si -1.644 -0.038 -0.536", "O -0.323 -0.750 -1.352", "O -2.602 0.919 -1.545", "Si -1.726 -0.363 1.820", "Si -0.313 -2.163 2.344", "O -0.600 1.411 -0.084", "O -0.313 2.371 -1.159", "O 1.782 1.302 1.196", "O 3.632 0.984 -0.778", "O 1.492 0.876 -2.540", "H -3.077 -1.543 -1.569", "H -0.529 -1.624 -1.712", "H -2.167 1.769 -1.731", "H -1.295 0.772 2.686", "H -3.098 -0.731 2.281", "H -0.393 -2.600 3.767", "H 1.105 -1.785 2.081", "H -0.617 -3.350 1.498", "H 0.402 1.919 -1.686", "H 0.893 1.294 0.749", "H 1.776 0.530 1.782", "H 3.010 1.069 -0.010", "H 4.071 0.130 -0.654", "H 2.307 0.870 -1.986", "H 0.933 0.146 -2.180"], "saddle 2": ["O -1.257 -1.840 -0.491", "Si -0.758 -0.229 -0.274", "O -1.755 0.030 1.087", "O 0.736 -0.217 0.506", "Si -1.389 2.038 -0.997", "Si -0.065 3.432 0.351", "O -0.263 -0.011 -1.926", "O 0.573 -1.269 -2.566", "O 0.996 -1.634 2.801", "O -1.045 -3.344 1.850", "O 2.838 -0.476 -1.313", "H -0.839 -2.231 -1.277", "H -1.821 -0.725 1.694", "H 1.528 -0.258 -0.077", "H -2.821 2.307 -0.658", "H -1.219 2.516 -2.397", "H 1.375 3.251 0.015", "H -0.231 3.097 1.792", "H -0.370 4.884 0.197", "H 0.368 -1.107 -3.502", "H 0.934 -1.071 1.986", "H 0.706 -1.058 3.524", "H -0.340 -2.814 2.282", "H -1.157 -2.897 0.981", "H 3.139 0.386 -1.639", "H 2.135 -0.761 -1.949"], "the products' complex": ["O 1.408 1.654 -1.924", "Si 1.105 0.868 -0.502", "O -0.373 1.043 0.058", "O 2.297 1.430 0.486", "Si 0.601 -2.174 -0.765", "Si -0.890 -2.311 1.048", "O 1.415 -0.744 -0.794", "O -0.470 0.696 -3.727", "O -0.882 1.299 2.582", "O -2.243 0.480 -1.665", "O 1.756 0.983 3.140", "H 0.811 1.372 -2.657", "H -0.202 -0.190 -4.013", "H 2.168 1.280 1.455", "H -0.135 -2.375 -2.045", "H 1.611 -3.261 -0.658", "H -0.261 -1.773 2.283", "H -2.161 -1.583 0.800", "H -1.231 -3.741 1.295", "H -1.178 0.542 -3.048", "H -1.183 2.209 2.715", "H -0.711 1.214 1.582", "H -1.549 0.677 -0.950", "H -2.556 -0.417 -1.477", "H 2.078 1.691 3.718", "H 0.776 1.134 3.062"], "saddle 3": ["O -1.453 1.260 -0.324", "Si -0.674 0.182 -1.317", "O 0.197 0.794 -2.607", "O -2.092 -0.214 -2.183", "Si -0.055 -1.933 -0.516", "Si 1.947 -2.590 -1.551", "O 1.195 1.333 2.181", "O 0.568 0.272 2.954", "O -2.098 0.290 2.189", "O 1.131 0.764 -0.167", "O -0.425 3.215 1.289", "H -0.962 1.966 0.165", "H 1.058 1.158 -2.352", "H -1.989 -0.913 -2.843", "H 0.150 -1.958 0.957", "H -1.067 -2.989 -0.823", "H 1.755 -2.724 -3.021", "H 2.467 -3.889 -1.042", "H 3.004 -1.562 -1.330", "H -0.385 0.310 2.687", "H -2.408 -0.627 2.148", "H -1.996 0.567 1.249", "H 1.963 0.332 -0.410", "H 1.171 0.977 0.996", "H 0.152 2.560 1.781", "H -1.156 3.419 1.890"], "saddle 4": ["O 1.627 0.317 1.271", "Si 0.162 0.234 0.414", "O -0.309 1.741 0.950", "O -0.397 -1.158 1.186", "Si -2.267 0.115 -1.055", "Si -3.810 1.890 -1.227", "O 3.017 -1.717 -1.179", "O 3.279 -1.780 0.239", "O 2.922 2.697 1.566", "O 1.316 -3.332 1.167", "O 0.904 0.004 -1.086", "H 2.288 -0.358 1.023", "H -1.182 2.010 0.636", "H -1.276 -1.450 0.902", "H -3.180 -1.020 -0.639", "H -2.055 -0.217 -2.519", "H -3.181 3.100 -1.838", "H -5.039 1.620 -2.035", "H -4.297 2.324 0.117", "H 2.621 -2.466 0.557", "H 2.266 -1.067 -1.230", "H 2.429 1.846 1.447", "H 0.970 -3.976 0.531", "H 0.645 -2.608 1.192", "H 0.296 -0.130 -1.829", "H 2.251 3.384 1.437"]}, "run_times": ["search by a learned potential (OrbMol-v2) plus a model of solvation (26 atoms): 703 s on 32 vCPUs (Intel Xeon).", "convergence of saddles, with the descents to their ends, by B3LYP-D4 in C-PCM water, in PySCF, 5 runs (26 atoms): 623 to 1,011 s each on 8 vCPUs (AMD EPYC).", "relaxation of the lowest candidates by B3LYP-D4 in C-PCM water, in PySCF, 3 runs (26 atoms): 344 to 470 s each on 8 vCPUs (AMD EPYC).", "vibrations by B3LYP-D4 in C-PCM water, in PySCF, 9 runs (14 to 26 atoms): 141 to 969 s each on 16 vCPUs (AMD EPYC, Intel Xeon).", "def2-TZVPD single points in PySCF, in four functionals in SMD water, and in ωB97M-V also in C-PCM and a vacuum, 13 runs (3 to 26 atoms): 18 to 1,116 s each on 4 vCPUs (AMD EPYC, Intel Xeon).", "search by a learned potential (OrbMol-v2) plus a model of solvation, 4 runs (12 to 15 atoms): 108 to 329 s each on 16 vCPUs (AMD EPYC).", "relaxation of the lowest candidates by B3LYP-D4 in C-PCM water, in PySCF, 6 runs (3 to 15 atoms): 17 to 359 s each on 4 vCPUs (AMD EPYC).", "vibrations by B3LYP-D4 in C-PCM water, in PySCF, 4 runs (3 to 12 atoms): 7 to 170 s each on 4 vCPUs (AMD EPYC).", "search by a learned potential (OrbMol-v2) plus a model of solvation, with no result as it stopped with an error: 42 s on 16 vCPUs (Intel Xeon).", "search by a learned potential (OrbMol-v2) plus a model of solvation, 2 runs (3 to 4 atoms): 10 to 60 s each on 4 vCPUs (AMD EPYC)."]}